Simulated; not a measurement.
{"material": "amorphous SiO₂/largely crystalline HfO₂ with an oxide layer of 50% Ba and 50% Nb", "family": "dipole layers between amorphous silica and largely crystalline hafnia", "design": {"dopant": "Ba", "codopant": "Nb", "share": 50}, "added_cations_1e14_per_cm2": {"Ba": 3.63, "Nb": 3.63}, "method": "Learned potentials made this structure. NEP89 quenched the two films, and PET-MAD relaxed them, and then, with every mass set to 25 u, melted the middle of the stack at 5000 K, held it at 3200 K for 4.5 ps, cooled it to 1400 K in 9 ps and then to 100 K, and relaxed it. r²SCAN at 500 eV (PAW, Γ point, dipole correction) then relaxed it for up to 12 steps, towards 0.12 eV/Å. Atoms tagged 0 stayed where the potentials put them, and those tagged 2 moved as one body. The undoped stacks' and crystalline oxides' values were calculated beforehand in the DFT code, with the same PAW files. A threshold shift is the vacuum step of a blank, which is the same stack with a layer of HfO₂, less this stack's.", "check_against_measurements": "This method missed its check: for six elements, differences between mean shifts were 0.32 V off, where 0.25 was allowed and predicting no change gives 0.44. That supports a large change's direction, and not its size. The other quantities are unchecked. No measured shift was compared for Ba. No measured shift was compared for Nb.", "limits": "There is no silicon channel, gate metal or fixed charge, and the layer was put at the interface by hand. The potentials have no explicit long-range electrostatics. PET-MAD's energies favour large dipoles more than r²SCAN's do, so it probably exaggerates differences between layers. The slab's free faces can set its gap. The melt's height is fixed by an assumed volume for each oxide, which the added thickness mostly repeats.", "note": "This is one small glass. Its step scatters from glass to glass by 0.6 to 1.2 V, depending on the layer, so only the mean of many is a prediction. A state's shares are as the DFT code divides it among the atoms, and another division would give other shares.", "zero_of_the_shifts": "The blank only adds HfO₂ to HfO₂, which should shift nothing, yet its vacuum step lies 0.26 ± 0.05 V from that of the stack with no layer, for an unknown cause. So the zero of these shifts is unsure by about that much, and those from the blank were mostly more negative than the measured ones.", "threshold_shift_of_all_cells_V": {"mean": -0.804, "standard_error": 0.074, "cells": 128, "mean_from_the_stack_with_no_layer": -0.539}, "r2SCAN": {"vacuum_step_hafnia_less_silica_eV": -1.39, "slab_gap_eV": 3.252, "highest_filled_state_shares": {"O": 0.95, "Si": 0.04, "Hf": 0.0, "Ba": 0.01, "Nb": 0.0}, "lowest_empty_state_shares": {"O": 0.32, "Si": 0.0, "Hf": 0.07, "Ba": 0.0, "Nb": 0.61}, "threshold_shift_V": -0.472, "largest_force_left_eV_per_angstrom": 0.108, "dopants": {"Ba": {"effective_coordination_number": 6.13, "oxygen_bond_angstrom": 2.757, "share_of_its_oxygens_on_Si": 0.59, "share_of_its_oxygens_on_Hf": 0.27}, "Nb": {"effective_coordination_number": 4.41, "oxygen_bond_angstrom": 1.914, "share_of_its_oxygens_on_Si": 0.06, "share_of_its_oxygens_on_Hf": 0.69}}, "Si_O_Si_bridges": 45, "oxygens_on_one_Si": 6, "O_O_bonds": 0}, "structure_from_the_learned_potentials": {"cell_angstrom": [10.5, 10.5, 30.0], "elements": "O O O O Si O Si O O O O O Si O O Si Si Si O Si Si O O O Si O Si O O Si O O O Si O O O O O Si Si O O Si O O O O O Si Si O O O O O O Si Si O Si O O O Si Si O O Si O O Si O Hf Hf O O O O O O O O O O O O Hf O O Hf Hf O O O Hf Hf O O Hf O Hf Hf O Hf Hf Hf Hf O O Hf O Hf O O O O O O O O O O Hf O O O O Hf Hf Hf Hf O O O O Hf O Hf O O Hf O O O O O O Ba Nb O Ba Nb O O O Nb Nb Ba O O O Ba O O O", "tags": "0100111100100001010001101111000100100000111011001000101111110001101011012121122222111221122212221112111211211122221211112111212221121222222121111111111111111111111111", "positions_angstrom": [[7.958, 3.794, 7.794], [6.141, 8.488, 10.185], [5.118, 6.359, 5.494], [9.864, 5.05, 6.244], [2.845, 9.853, 9.608], [0.689, 2.879, 9.857], [3.311, 4.367, 11.236], [6.397, 10.048, 12.233], [9.252, 0.925, 7.946], [0.346, 1.408, 5.813], [4.658, 3.509, 11.765], [6.62, 9.999, 7.808], [1.799, 3.466, 8.757], [5.679, 4.941, 7.583], [5.818, 0.955, 5.635], [1.194, 8.498, 11.684], [1.825, 1.175, 6.49], [6.028, 8.521, 11.804], [1.164, 7.209, 6.701], [4.845, 2.131, 6.186], [5.746, 4.946, 5.95], [6.426, 3.57, 9.851], [6.987, 2.209, 12.045], [1.703, 10.051, 6.496], [1.035, 1.403, 10.527], [4.602, 8.103, 12.447], [8.042, 6.201, 11.985], [7.057, 4.846, 12.011], [5.318, 7.782, 7.824], [0.31, 5.913, 7.275], [3.46, 8.271, 6.149], [2.131, 4.123, 12.27], [8.858, 8.914, 8.975], [5.643, 9.071, 8.757], [2.506, 9.184, 11.03], [2.117, 8.838, 8.574], [7.311, 4.863, 5.486], [4.976, 3.59, 5.434], [1.847, 2.175, 7.778], [2.095, 8.552, 6.976], [9.457, 7.504, 9.583], [0.458, 9.474, 12.715], [7.886, 0.528, 10.263], [9.296, 1.217, 6.316], [9.279, 5.882, 12.916], [3.079, 3.906, 9.66], [4.357, 10.012, 9.075], [9.771, 6.56, 8.301], [8.404, 6.624, 10.45], [6.4, 3.652, 8.267], [5.002, 7.804, 6.224], [8.697, 2.614, 5.74], [0.207, 7.844, 10.574], [8.28, 0.032, 5.767], [10.444, 0.254, 10.104], [8.798, 0.492, 12.797], [3.78, 5.939, 11.268], [9.08, 0.015, 9.271], [7.505, 0.664, 11.839], [1.929, 7.346, 12.574], [6.719, 10.214, 6.171], [3.318, 1.574, 5.912], [5.481, 2.404, 7.696], [1.128, 1.551, 12.089], [9.983, 10.295, 13.743], [8.514, 4.124, 6.298], [2.411, 0.88, 9.826], [6.064, 8.851, 5.546], [6.247, 3.55, 11.443], [7.071, 7.452, 12.494], [1.253, 4.799, 8.008], [3.515, 6.855, 12.601], [6.264, 2.416, 22.742], [6.196, 7.879, 19.181], [7.729, 2.414, 24.135], [8.111, 2.209, 15.56], [4.732, 0.499, 14.643], [1.011, 5.917, 22.746], [1.012, 9.421, 22.742], [1.014, 2.42, 22.752], [8.987, 9.43, 22.544], [3.775, 7.67, 24.501], [7.204, 9.742, 19.406], [6.996, 9.403, 15.698], [5.221, 3.969, 17.382], [6.581, 4.162, 24.564], [3.738, 9.431, 22.546], [8.822, 8.803, 16.584], [1.816, 6.661, 17.556], [3.774, 4.168, 24.512], [5.151, 7.665, 23.036], [7.734, 5.913, 24.134], [6.902, 5.562, 19.006], [1.336, 7.669, 24.554], [8.99, 2.417, 22.553], [5.145, 0.667, 23.034], [4.71, 4.719, 19.162], [0.889, 3.11, 20.276], [4.953, 0.54, 20.934], [10.395, 0.67, 23.037], [9.103, 3.474, 17.723], [3.179, 8.056, 17.696], [3.644, 9.454, 20.493], [6.587, 7.664, 24.56], [1.272, 6.355, 19.492], [2.676, 2.399, 20.548], [7.734, 9.418, 24.131], [9.514, 2.671, 19.572], [9.976, 0.461, 20.156], [10.456, 7.696, 20.918], [2.484, 5.917, 24.131], [6.261, 9.416, 22.746], [2.482, 2.418, 24.14], [9.021, 4.168, 24.508], [8.963, 4.17, 20.728], [1.33, 0.667, 24.563], [7.414, 4.814, 16.055], [7.422, 7.568, 17.553], [2.249, 0.515, 20.049], [5.671, 4.432, 20.939], [9.021, 0.666, 24.509], [9.896, 8.868, 18.512], [2.776, 4.982, 19.752], [7.509, 5.426, 20.916], [6.578, 0.667, 24.56], [9.603, 0.233, 17.001], [3.772, 0.67, 24.508], [1.333, 4.171, 24.566], [10.399, 7.67, 23.032], [6.025, 0.993, 19.274], [9.02, 9.026, 20.364], [10.398, 4.166, 23.04], [7.684, 7.46, 20.582], [8.988, 5.919, 22.548], [9.026, 7.671, 24.502], [3.741, 5.914, 22.548], [2.482, 9.421, 24.13], [3.738, 2.422, 22.554], [5.146, 4.163, 23.039], [7.557, 2.036, 19.624], [6.262, 5.912, 22.749], [8.526, 5.68, 17.581], [2.402, 8.107, 19.664], [4.265, 2.639, 19.405], [4.635, 6.731, 18.332], [0.072, 1.054, 14.602], [0.578, 1.87, 17.92], [1.931, 9.736, 17.496], [2.899, 2.227, 13.855], [9.853, 2.216, 16.228], [5.41, 3.318, 14.706], [0.859, 6.182, 14.758], [6.404, 3.192, 16.144], [10.014, 5.79, 18.871], [4.283, 8.611, 16.085], [9.508, 9.125, 14.736], [5.373, 10.19, 16.057], [0.547, 0.032, 18.408], [5.901, 6.656, 15.036], [0.265, 3.538, 15.318], [9.479, 6.909, 16.304], [3.662, 6.174, 14.026], [9.869, 3.295, 12.726], [5.007, 7.911, 20.894], [5.844, 1.239, 17.195], [4.696, 9.461, 18.671]]}, "structure_after_r2SCAN": {"cell_angstrom": [10.5, 10.5, 30.0], "elements": "O O O O Si O Si O O O O O Si O O Si Si Si O Si Si O O O Si O Si O O Si O O O Si O O O O O Si Si O O Si O O O O O Si Si O O O O O O Si Si O Si O O O Si Si O O Si O O Si O Hf Hf O O O O O O O O O O O O Hf O O Hf Hf O O O Hf Hf O O Hf O Hf Hf O Hf Hf Hf Hf O O Hf O Hf O O O O O O O O O O Hf O O O O Hf Hf Hf Hf O O O O Hf O Hf O O Hf O O O O O O Ba Nb O Ba Nb O O O Nb Nb Ba O O O Ba O O O", "tags": "0100111100100001010001101111000100100000111011001000101111110001101011012121122222111221122212221112111211211122221211112111212221121222222121111111111111111111111111", "positions_angstrom": [[7.958, 3.794, 7.794], [6.142, 8.482, 10.177], [5.118, 6.359, 5.494], [9.864, 5.05, 6.244], [2.848, 9.85, 9.605], [0.684, 2.874, 9.844], [3.302, 4.379, 11.208], [6.39, 10.048, 12.213], [9.252, 0.925, 7.946], [0.346, 1.408, 5.813], [4.636, 3.52, 11.747], [6.62, 9.999, 7.808], [1.799, 3.466, 8.757], [5.679, 4.941, 7.583], [5.818, 0.955, 5.635], [1.201, 8.477, 11.657], [1.825, 1.175, 6.49], [6.028, 8.519, 11.795], [1.164, 7.209, 6.701], [4.845, 2.131, 6.186], [5.746, 4.946, 5.95], [6.419, 3.58, 9.847], [6.967, 2.211, 12.019], [1.703, 10.051, 6.496], [1.031, 1.398, 10.515], [4.606, 8.088, 12.437], [8.028, 6.2, 11.963], [7.028, 4.859, 12.002], [5.318, 7.782, 7.824], [0.31, 5.913, 7.275], [3.46, 8.271, 6.149], [2.099, 4.151, 12.216], [8.858, 8.914, 8.975], [5.643, 9.071, 8.757], [2.517, 9.166, 11.016], [2.117, 8.838, 8.574], [7.311, 4.863, 5.486], [4.976, 3.59, 5.434], [1.847, 2.175, 7.778], [2.095, 8.552, 6.976], [9.45, 7.5, 9.578], [0.461, 9.471, 12.662], [7.866, 0.534, 10.234], [9.296, 1.217, 6.316], [9.274, 5.868, 12.874], [3.087, 3.898, 9.64], [4.357, 10.012, 9.075], [9.771, 6.56, 8.301], [8.386, 6.625, 10.43], [6.4, 3.652, 8.267], [5.002, 7.804, 6.224], [8.697, 2.614, 5.74], [0.213, 7.821, 10.554], [8.28, 0.032, 5.767], [10.436, 0.256, 10.095], [8.8, 0.507, 12.734], [3.778, 5.948, 11.224], [9.073, 0.014, 9.267], [7.484, 0.671, 11.81], [1.934, 7.335, 12.552], [6.719, 10.214, 6.171], [3.318, 1.574, 5.912], [5.481, 2.404, 7.696], [1.127, 1.553, 12.073], [9.968, 10.282, 13.667], [8.514, 4.124, 6.298], [2.406, 0.875, 9.817], [6.064, 8.851, 5.546], [6.225, 3.557, 11.437], [7.081, 7.46, 12.481], [1.253, 4.799, 8.008], [3.515, 6.842, 12.57], [6.255, 2.338, 22.55], [6.164, 7.832, 18.997], [7.719, 2.336, 23.943], [8.118, 2.166, 15.437], [4.699, 0.482, 14.48], [1.002, 5.838, 22.553], [1.002, 9.343, 22.55], [1.004, 2.341, 22.56], [8.977, 9.351, 22.352], [3.766, 7.592, 24.309], [7.197, 9.683, 19.197], [6.938, 9.382, 15.582], [5.176, 3.949, 17.169], [6.572, 4.084, 24.372], [3.729, 9.352, 22.354], [8.781, 8.776, 16.457], [1.769, 6.646, 17.381], [3.764, 4.09, 24.32], [5.142, 7.586, 22.844], [7.724, 5.835, 23.942], [6.849, 5.529, 18.826], [1.327, 7.591, 24.362], [8.98, 2.339, 22.361], [5.136, 0.588, 22.842], [4.673, 4.664, 18.965], [0.842, 3.126, 20.164], [4.951, 0.476, 20.748], [10.386, 0.591, 22.845], [9.074, 3.432, 17.598], [3.146, 8.025, 17.518], [3.627, 9.412, 20.313], [6.577, 7.586, 24.368], [1.234, 6.32, 19.318], [2.636, 2.388, 20.385], [7.724, 9.34, 23.939], [9.48, 2.615, 19.439], [9.981, 0.392, 20.071], [10.436, 7.631, 20.734], [2.474, 5.838, 23.939], [6.251, 9.338, 22.554], [2.473, 2.34, 23.947], [9.012, 4.09, 24.316], [8.864, 4.095, 20.553], [1.32, 0.588, 24.371], [7.42, 4.755, 15.912], [7.385, 7.512, 17.375], [2.234, 0.495, 19.902], [5.628, 4.378, 20.747], [9.011, 0.588, 24.317], [9.906, 8.826, 18.365], [2.748, 4.939, 19.55], [7.46, 5.386, 20.73], [6.569, 0.588, 24.368], [9.581, 0.202, 16.904], [3.762, 0.591, 24.316], [1.323, 4.092, 24.374], [10.389, 7.591, 22.84], [6.004, 0.93, 19.079], [8.992, 8.966, 20.2], [10.388, 4.088, 22.848], [7.657, 7.416, 20.403], [8.979, 5.841, 22.356], [9.016, 7.592, 24.309], [3.731, 5.836, 22.356], [2.473, 9.343, 23.937], [3.729, 2.343, 22.362], [5.136, 4.085, 22.847], [7.549, 1.933, 19.436], [6.253, 5.834, 22.557], [8.498, 5.636, 17.427], [2.365, 8.087, 19.487], [4.225, 2.596, 19.224], [4.603, 6.702, 18.116], [0.088, 1.001, 14.549], [0.542, 1.835, 17.836], [1.923, 9.753, 17.343], [2.857, 2.273, 13.842], [9.85, 2.172, 16.129], [5.46, 3.287, 14.509], [0.871, 6.117, 14.697], [6.391, 3.137, 15.974], [9.976, 5.731, 18.741], [4.199, 8.599, 15.894], [9.437, 9.104, 14.615], [5.307, 10.164, 15.899], [0.542, -0.017, 18.305], [5.883, 6.624, 14.992], [0.284, 3.489, 15.225], [9.463, 6.888, 16.194], [3.659, 6.125, 13.976], [9.834, 3.298, 12.65], [4.977, 7.851, 20.697], [5.802, 1.226, 17.022], [4.671, 9.426, 18.481]]}, "run_times": ["melt and quench of 2 cells with the learned potential PET-MAD, 64 runs (166 atoms): 2,887 to 5,037 s each on 4 vCPUs (AMD EPYC, Intel Xeon).", "r²SCAN relaxation, 128 runs (166 atoms): 111 to 1,310 s each on 16 vCPUs (AMD EPYC, Intel Xeon).", "HSE06 single point, 4 runs (166 atoms): 377 to 458 s each on 16 vCPUs (AMD EPYC)."]}